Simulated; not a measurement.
{"material": "NiGe on ZnSe(001)", "family": "semiconductors under one contact", "design": {"semiconductor": "ZnSe", "face": "(001)", "contact": "NiGe"}, "name": "NiGe on ZnSe(001)", "semiconductor": "ZnSe", "semiconductor_face": "(001)", "contact": "NiGe", "contact_structure": "MnP type", "contact_space_group": "Pnma", "spin": "none, so any magnetic order is left out", "terminating_element": null, "segregated_element": null, "method": "Periodic cells of alternating semiconductor and contact, each with two interfaces and its own orientation of the contact, which takes the strain. The learned potential PET-MAD chose each cell's endings and arrangement. Our DFT code then relaxed all but the semiconductor's middle in r²SCAN (PAW, 480 eV). A barrier joins r²SCAN's Fermi level to the bulk's HSE06 band edges through the electrostatic potential in that middle, with spin–orbit coupling in the valence edge. It and the interface energy are means of the cell's two interfaces. The interface energy is against the bulk semiconductor and the strained contact, whose strain energy is the learned potential's, at the chemical potentials given, which are in the middle of any range that is left free, and against the pure element for any added atoms. That with no reservoir has each cell at the potentials that favour it least, of those that the two crystals allow. A relaxation has settled once its forces are under 0.12 eV/Å and the next step promises under 0.03 eV, or once they are under 0.35 eV/Å and two steps have gained under 0.03 eV.", "check_against_measurements": {"summary": "The calculated electron barriers were compared with 84 published values, for cleanly laid metals and a few silicides on 16 semiconductors, and their difference between two semiconductors under one contact was 0.42 eV off (root mean square), or 0.38 eV without two partly finished cases. Diamond, SiC, GaN and ZnO were then set aside, as their barriers had been 0.6 to 1.2 eV off in separate checks of changing the contact, and on the other eleven it was 0.30 eV off, against 0.58 eV for predicting none, with barriers that were 0.16 eV too low on average, and nearly 0.4 eV on ZnS, ZnTe and CdTe. The difference between two contacts on one III–V crystal was worse than predicting none, and so was that between two nitrides or other such compounds on Si or Ge. On Ge, counting a later comparison, six of the seven contacts that were calculated under 0.35 eV measure 0.49 to 0.60. The ordered alloys, InAs, GaSb, AlSb, AlP, BP, BAs, BeTe, CdSe, the polar faces of CdS, compound contacts on any of these but Si and Ge, hole barriers, interface energies and the effect of changing the face are unchecked.", "properties": {"electron barrier": {"bar": "missed, with an error in a change of 0.42 eV, against a bar of 0.40 and 1.50 for predicting no change, once two partly finished cases are counted", "least_change_taken_as_resolved": "0.45 eV"}}, "failed": {"a barrier's change between two contacts on one III–V crystal": "an error in a change of 0.22 eV, against a bar of 0.40 and 0.17 for predicting no change", "a barrier's change between two nitrides or other such compounds on Si or Ge": "an error in a change of 0.36 eV, against a bar of 0.40 and 0.26 for predicting no change"}}, "notes": ["every interface is clean and at 0 K; the search lets the outer 3 to 4 Å of each crystal mix, which for a reactive metal can take up most or all of the contact, as that may be only 11 Å thick", "the search is short and can miss the lowest arrangement, and the barriers have no image lowering or band bending", "the k-mesh is shifted to leave out the zone's centre, so states at a band's very edge aren't sampled; a negative barrier means that the Fermi level lies in the band, and its size is rough", "VASP supplied the band edges' small steps from the k-mesh to the true extrema, and the spin–orbit shift"], "caution": "Some of these results are doubtful; see the notes after them.", "electron_barrier_eV": 1.04, "hole_barrier_eV": 1.25, "hse06_band_gap_eV": 2.29, "interface_energy_J_per_m2": 1.27, "interface_energy_with_no_reservoir_J_per_m2": 1.8, "values_are": "means over the cells", "cells_without_a_result": 0, "barrier_standard_error_eV": 0.12, "barrier_standard_error_is": "from these cells' scatter", "chemical_potentials_against_the_elements_eV": {"Zn": -0.85, "Se": -0.85, "Ni": -0.26, "Ge": -0.26}, "cells": [{"contact_face": "(100)", "contact_strains_percent": [1.0, -4.7], "area_angstrom2": 96.3, "formula": "Ge50Ni58Se54Zn48", "electron_barrier_eV": 0.87, "hole_barrier_eV": 1.42, "interface_energy_J_per_m2": 1.28, "k_mesh": [4, 4, 1], "largest_force_eV_per_angstrom": 0.051, "relaxation_settled": true, "thickest_mixed_layer_angstrom": 0.0, "contact_atoms": 108, "contact_atoms_over_3.6_angstrom_from_the_semiconductors": 75, "structure_from_the_learned_potential": {"lattice_angstrom": [[4.007, 8.015, 0.0], [-8.015, 8.015, 0.0], [1.936, 1.778, 39.329]], "species": ["Ni", "Ni", "Ni", "Ni", "Ni", "Ni", "Ni", "Ni", "Ni", "Ni", "Ge", "Ge", "Ge", "Ge", "Ge", "Ge", "Ge", "Ge", "Ge", "Ge", "Ni", "Ni", "Ni", "Ni", "Ni", "Ni", "Ni", "Ni", "Ni", "Se", "Se", "Se", "Se", "Se", "Se", "Zn", "Zn", "Zn", "Zn", "Zn", "Zn", "Se", "Se", "Se", "Se", "Se", "Se", "Zn", "Zn", "Zn", "Zn", "Zn", "Zn", "Se", "Se", "Se", "Se", "Se", "Se", "Zn", "Zn", "Zn", "Zn", "Zn", "Zn", "Se", "Se", "Se", "Se", "Se", "Se", "Zn", "Zn", "Zn", "Zn", "Zn", "Zn", "Se", "Se", "Se", "Se", "Se", "Se", "Zn", "Zn", "Zn", "Zn", "Zn", "Zn", "Se", "Se", "Se", "Se", "Se", "Se", "Zn", "Zn", "Zn", "Zn", "Zn", "Zn", "Se", "Se", "Se", "Se", "Se", "Se", "Zn", "Zn", "Zn", "Zn", "Zn", "Zn", "Se", "Se", "Se", "Se", "Se", "Se", "Zn", "Zn", "Zn", "Zn", "Zn", "Zn", "Se", "Se", "Se", "Se", "Se", "Se", "Ni", "Ni", "Ni", "Ni", "Ni", "Ni", "Ni", "Ni", "Ni", "Ge", "Ge", "Ge", "Ge", "Ge", "Ge", "Ge", "Ge", "Ge", "Ge", "Ni", "Ni", "Ni", "Ni", "Ni", "Ni", "Ni", "Ni", "Ni", "Ni", "Ge", "Ge", "Ge", "Ge", "Ge", "Ge", "Ge", "Ge", "Ge", "Ge", "Ni", "Ni", "Ni", "Ni", "Ni", "Ni", "Ni", "Ni", "Ni", "Ni", "Ge", "Ge", "Ge", "Ge", "Ge", "Ge", "Ge", "Ge", "Ge", "Ge", "Ni", "Ni", "Ni", "Ni", "Ni", "Ni", "Ni", "Ni", "Ni", "Ni", "Ge", "Ge", "Ge", "Ge", "Ge", "Ge", "Ge", "Ge", "Ge", "Ge"], "cartesian_positions_angstrom": [[-6.048, 9.952, -15.706], [1.226, 5.28, -15.65], [0.429, 8.458, -15.598], [-3.422, 9.078, -15.577], [-0.366, 11.721, -15.555], [-1.845, 2.621, -15.574], [-2.646, 5.879, -15.516], [-4.246, 12.36, -15.5], [2.981, 7.423, -15.491], [-5.145, 6.761, -15.476], [0.332, 3.315, -14.709], [-0.48, 6.514, -14.578], [-6.825, 7.981, -14.468], [-1.186, 9.782, -14.423], [-2.114, 12.913, -14.35], [-4.613, 10.47, -14.021], [-2.78, 4.072, -13.866], [-3.562, 7.348, -13.816], [1.862, 8.888, -13.829], [2.673, 5.706, -13.781], [-6.726, 9.897, -13.194], [0.539, 4.977, -13.116], [-1.092, 2.821, -13.002], [-2.901, 9.375, -12.978], [-0.244, 8.17, -12.911], [-0.87, 11.654, -12.859], [-1.924, 5.994, -12.834], [3.601, 7.742, -12.819], [-3.767, 12.19, -12.795], [-4.135, 5.684, -11.567], [-0.131, 9.962, -11.364], [0.014, 6.314, -11.326], [-3.869, 14.031, -11.296], [-0.033, 1.648, -11.295], [-3.923, 10.362, -11.154], [-2.128, 5.933, -10.064], [1.862, 10.027, -9.949], [-6.002, 10.017, -9.921], [2.124, 6.026, -9.912], [-5.91, 6.041, -9.858], [-1.957, 10.012, -9.767], [-1.998, 4.003, -8.556], [-2.047, 7.919, -8.542], [1.976, 4.02, -8.526], [1.993, 8.027, -8.514], [-5.973, 8.04, -8.483], [-1.96, 12.058, -8.434], [-0.033, 7.978, -7.11], [-0.013, 4.012, -7.093], [4.004, 8.028, -7.089], [-4.015, 12.037, -7.087], [-3.963, 4.005, -7.051], [-3.981, 8.017, -7.048], [-0.001, 2.012, -5.68], [-0.005, 6.0, -5.675], [0.0, 9.988, -5.687], [-3.998, 6.01, -5.652], [-4.006, 10.035, -5.672], [-4.013, 14.04, -5.68], [-6.011, 6.011, -4.25], [-6.011, 10.018, -4.25], [2.004, 6.011, -4.25], [-2.004, 2.004, -4.25], [-2.004, 6.011, -4.25], [-2.004, 10.018, -4.25], [-6.011, 8.014, -2.834], [-6.011, 12.022, -2.834], [2.004, 8.014, -2.834], [-2.004, 4.007, -2.834], [-2.004, 8.014, -2.834], [-2.004, 12.022, -2.834], [-4.007, 4.007, -1.417], [-4.007, 8.014, -1.417], [-4.007, 12.022, -1.417], [-8.014, 8.014, -1.417], [0.0, 4.007, -1.417], [0.0, 8.014, -1.417], [-4.007, 6.011, 0.0], [-4.007, 10.018, 0.0], [-4.007, 14.025, 0.0], [0.0, 2.004, 0.0], [0.0, 6.011, 0.0], [0.0, 10.018, 0.0], [-2.004, 2.004, 1.417], [-2.004, 6.011, 1.417], [-2.004, 10.018, 1.417], [-6.011, 6.011, 1.417], [-6.011, 10.018, 1.417], [2.004, 6.011, 1.417], [-2.004, 4.007, 2.834], [-2.004, 8.014, 2.834], [-2.004, 12.022, 2.834], [-6.011, 8.014, 2.834], [-6.011, 12.022, 2.834], [2.004, 8.014, 2.834], [-8.014, 8.014, 4.25], [0.0, 4.007, 4.25], [0.0, 8.014, 4.25], [-4.007, 4.007, 4.25], [-4.007, 8.014, 4.25], [-4.007, 12.022, 4.25], [-0.017, 2.0, 5.691], [0.001, 6.004, 5.67], [-0.013, 10.013, 5.67], [-3.988, 6.014, 5.66], [-4.025, 10.023, 5.661], [-3.989, 14.031, 5.684], [2.008, 6.01, 7.066], [-2.024, 10.002, 7.065], [-6.013, 10.036, 7.08], [-5.97, 6.047, 7.078], [-2.002, 5.999, 7.086], [1.974, 9.999, 7.099], [-1.996, 12.021, 8.451], [-2.03, 4.0, 8.516], [1.918, 7.976, 8.516], [-2.021, 8.003, 8.512], [-5.93, 8.056, 8.52], [1.974, 4.025, 8.535], [-0.014, 0.046, 9.761], [-4.016, 12.073, 9.853], [-0.036, 11.894, 9.915], [-0.036, 4.066, 9.952], [-0.078, 7.877, 10.002], [-3.955, 7.928, 10.021], [-3.83, 14.095, 11.202], [0.002, 1.983, 11.202], [-3.224, 10.15, 11.241], [-4.246, 5.872, 11.36], [0.286, 9.928, 11.424], [-0.364, 5.952, 11.485], [-1.719, 2.109, 12.841], [-4.126, 11.686, 12.859], [-2.401, 5.648, 12.883], [-1.442, 10.736, 12.87], [-2.166, 14.193, 12.903], [-3.323, 8.71, 13.049], [3.182, 6.872, 13.075], [-0.655, 7.695, 13.082], [-7.221, 9.186, 13.17], [-3.297, 3.587, 13.778], [-5.138, 9.859, 13.853], [2.243, 4.958, 13.895], [1.502, 8.194, 13.913], [-4.118, 6.776, 13.996], [-2.498, 12.273, 14.357], [-0.221, 2.712, 14.536], [-0.882, 5.881, 14.583], [-1.682, 9.125, 14.591], [-7.288, 7.415, 14.643], [1.654, 10.078, 15.502], [-4.704, 11.583, 15.554], [-3.088, 5.248, 15.557], [-0.807, 11.122, 15.553], [2.518, 6.768, 15.592], [0.745, 4.558, 15.59], [-3.907, 8.587, 15.604], [-5.636, 6.078, 15.606], [-0.014, 7.832, 15.669], [-6.536, 9.448, 15.686], [-1.44, 3.965, 16.662], [-2.217, 7.211, 16.627], [-2.951, 10.456, 16.64], [-3.802, 13.518, 16.626], [-0.678, 0.761, 16.634], [0.19, 9.629, 17.257], [-4.576, 4.78, 17.29], [-5.43, 7.968, 17.237], [-6.205, 11.186, 17.296], [0.992, 6.359, 17.282], [-1.648, 2.204, 18.304], [-2.438, 5.437, 18.297], [-3.238, 8.632, 18.278], [-4.035, 11.811, 18.325], [3.167, 6.976, 18.276], [-1.481, 10.88, 18.369], [-2.293, 14.05, 18.327], [-7.124, 9.228, 18.326], [0.102, 4.432, 18.341], [-0.688, 7.665, 18.334], [-3.32, 3.488, 19.383], [-4.142, 6.69, 19.348], [-4.94, 9.864, 19.352], [2.276, 5.056, 19.381], [1.484, 8.273, 19.347], [-1.724, 9.098, 19.988], [-2.531, 12.3, 20.023], [-7.348, 7.451, 19.979], [-0.123, 2.645, 19.994], [-0.926, 5.882, 19.996], [1.715, 10.044, 21.015], [-3.112, 5.272, 21.027], [-3.892, 8.437, 21.015], [-4.7, 11.633, 21.023], [2.509, 6.848, 21.006], [-0.834, 11.052, 21.084], [-5.638, 6.219, 21.073], [-6.443, 9.374, 21.04], [0.747, 4.58, 21.058], [-0.039, 7.833, 21.045], [-1.444, 3.99, 22.089], [-2.195, 7.196, 22.086], [-2.992, 10.34, 22.082], [-3.804, 13.6, 22.095], [-0.587, 0.783, 22.079], [0.194, 9.597, 22.708], [-4.604, 4.825, 22.775], [-5.387, 7.989, 22.733], [-6.253, 11.112, 22.7], [0.949, 6.38, 22.675]]}, "structure_relaxed_in_r2scan": {"lattice_angstrom": [[4.007, 8.015, 0.0], [-8.015, 8.015, 0.0], [1.931, 1.767, 39.364]], "species": ["Ni", "Ni", "Ni", "Ni", "Ni", "Ni", "Ni", "Ni", "Ni", "Ni", "Ge", "Ge", "Ge", "Ge", "Ge", "Ge", "Ge", "Ge", "Ge", "Ge", "Ni", "Ni", "Ni", "Ni", "Ni", "Ni", "Ni", "Ni", "Ni", "Se", "Se", "Se", "Se", "Se", "Se", "Zn", "Zn", "Zn", "Zn", "Zn", "Zn", "Se", "Se", "Se", "Se", "Se", "Se", "Zn", "Zn", "Zn", "Zn", "Zn", "Zn", "Se", "Se", "Se", "Se", "Se", "Se", "Zn", "Zn", "Zn", "Zn", "Zn", "Zn", "Se", "Se", "Se", "Se", "Se", "Se", "Zn", "Zn", "Zn", "Zn", "Zn", "Zn", "Se", "Se", "Se", "Se", "Se", "Se", "Zn", "Zn", "Zn", "Zn", "Zn", "Zn", "Se", "Se", "Se", "Se", "Se", "Se", "Zn", "Zn", "Zn", "Zn", "Zn", "Zn", "Se", "Se", "Se", "Se", "Se", "Se", "Zn", "Zn", "Zn", "Zn", "Zn", "Zn", "Se", "Se", "Se", "Se", "Se", "Se", "Zn", "Zn", "Zn", "Zn", "Zn", "Zn", "Se", "Se", "Se", "Se", "Se", "Se", "Ni", "Ni", "Ni", "Ni", "Ni", "Ni", "Ni", "Ni", "Ni", "Ge", "Ge", "Ge", "Ge", "Ge", "Ge", "Ge", "Ge", "Ge", "Ge", "Ni", "Ni", "Ni", "Ni", "Ni", "Ni", "Ni", "Ni", "Ni", "Ni", "Ge", "Ge", "Ge", "Ge", "Ge", "Ge", "Ge", "Ge", "Ge", "Ge", "Ni", "Ni", "Ni", "Ni", "Ni", "Ni", "Ni", "Ni", "Ni", "Ni", "Ge", "Ge", "Ge", "Ge", "Ge", "Ge", "Ge", "Ge", "Ge", "Ge", "Ni", "Ni", "Ni", "Ni", "Ni", "Ni", "Ni", "Ni", "Ni", "Ni", "Ge", "Ge", "Ge", "Ge", "Ge", "Ge", "Ge", "Ge", "Ge", "Ge"], "cartesian_positions_angstrom": [[-6.032, 9.959, -15.708], [1.23, 5.294, -15.64], [0.446, 8.47, -15.602], [-3.432, 9.097, -15.602], [-0.339, 11.723, -15.574], [-1.847, 2.631, -15.581], [-2.654, 5.877, -15.509], [-4.263, 12.39, -15.514], [2.984, 7.406, -15.48], [-5.124, 6.771, -15.496], [0.337, 3.31, -14.713], [-0.494, 6.525, -14.571], [-6.81, 7.962, -14.463], [-1.199, 9.788, -14.458], [-2.102, 12.901, -14.369], [-4.592, 10.51, -14.039], [-2.789, 4.071, -13.86], [-3.551, 7.379, -13.823], [1.872, 8.87, -13.818], [2.67, 5.678, -13.742], [-6.692, 9.896, -13.2], [0.522, 4.975, -13.118], [-1.102, 2.814, -13.01], [-2.895, 9.409, -12.997], [-0.24, 8.194, -12.904], [-0.873, 11.642, -12.85], [-1.942, 6.009, -12.848], [3.623, 7.724, -12.831], [-3.717, 12.186, -12.785], [-4.138, 5.687, -11.554], [-0.14, 9.974, -11.329], [0.009, 6.307, -11.319], [-3.894, 14.027, -11.276], [-0.008, 1.648, -11.314], [-3.919, 10.318, -11.147], [-2.13, 5.929, -10.071], [1.866, 10.044, -9.963], [-5.994, 10.023, -9.924], [2.107, 6.023, -9.908], [-5.915, 6.056, -9.864], [-1.968, 10.016, -9.743], [-1.998, 4.008, -8.538], [-2.049, 7.913, -8.519], [1.978, 4.016, -8.51], [1.994, 8.042, -8.511], [-5.982, 8.046, -8.471], [-1.964, 12.075, -8.417], [-0.028, 7.982, -7.112], [-0.012, 4.014, -7.09], [3.998, 8.033, -7.09], [-4.015, 12.039, -7.083], [-3.967, 4.008, -7.047], [-3.988, 8.018, -7.048], [-0.002, 2.014, -5.669], [-0.003, 6.005, -5.664], [0.002, 9.992, -5.675], [-4.0, 6.014, -5.642], [-4.006, 10.034, -5.661], [-4.013, 14.044, -5.668], [-6.011, 6.011, -4.25], [-6.011, 10.018, -4.25], [2.004, 6.011, -4.25], [-2.004, 2.004, -4.25], [-2.004, 6.011, -4.25], [-2.004, 10.018, -4.25], [-6.011, 8.014, -2.834], [-6.011, 12.022, -2.834], [2.004, 8.014, -2.834], [-2.004, 4.007, -2.834], [-2.004, 8.014, -2.834], [-2.004, 12.022, -2.834], [-4.007, 4.007, -1.417], [-4.007, 8.014, -1.417], [-4.007, 12.022, -1.417], [-8.014, 8.014, -1.417], [0.0, 4.007, -1.417], [0.0, 8.014, -1.417], [-4.007, 6.011, 0.0], [-4.007, 10.018, 0.0], [-4.007, 14.025, 0.0], [0.0, 2.004, 0.0], [0.0, 6.011, 0.0], [0.0, 10.018, 0.0], [-2.004, 2.004, 1.417], [-2.004, 6.011, 1.417], [-2.004, 10.018, 1.417], [-6.011, 6.011, 1.417], [-6.011, 10.018, 1.417], [2.004, 6.011, 1.417], [-2.004, 4.007, 2.834], [-2.004, 8.014, 2.834], [-2.004, 12.022, 2.834], [-6.011, 8.014, 2.834], [-6.011, 12.022, 2.834], [2.004, 8.014, 2.834], [-8.014, 8.014, 4.25], [0.0, 4.007, 4.25], [0.0, 8.014, 4.25], [-4.007, 4.007, 4.25], [-4.007, 8.014, 4.25], [-4.007, 12.022, 4.25], [-0.01, 2.001, 5.682], [0.004, 6.006, 5.66], [-0.012, 10.015, 5.662], [-3.989, 6.016, 5.651], [-4.017, 10.026, 5.652], [-3.988, 14.033, 5.676], [2.011, 6.02, 7.065], [-2.023, 10.01, 7.071], [-6.005, 10.044, 7.078], [-5.97, 6.054, 7.082], [-1.998, 6.011, 7.082], [1.978, 10.002, 7.095], [-2.001, 12.032, 8.446], [-2.013, 4.009, 8.489], [1.918, 7.985, 8.506], [-2.022, 8.01, 8.503], [-5.914, 8.068, 8.504], [1.984, 4.034, 8.522], [-0.002, 0.089, 9.745], [-4.02, 12.102, 9.876], [-0.02, 11.91, 9.903], [-0.03, 4.071, 9.94], [-0.085, 7.901, 10.012], [-3.952, 7.932, 10.043], [-3.861, 14.147, 11.171], [0.039, 2.009, 11.202], [-3.217, 10.162, 11.241], [-4.267, 5.877, 11.354], [0.302, 9.965, 11.396], [-0.392, 5.957, 11.467], [-1.698, 2.091, 12.837], [-4.08, 11.614, 12.903], [-2.42, 5.648, 12.869], [-1.441, 10.686, 12.868], [-2.207, 14.182, 12.894], [-3.314, 8.7, 13.034], [3.213, 6.846, 13.098], [-0.651, 7.644, 13.088], [-7.233, 9.192, 13.173], [-3.277, 3.578, 13.76], [-5.138, 9.808, 13.848], [2.248, 4.917, 13.866], [1.516, 8.166, 13.876], [-4.131, 6.8, 13.981], [-2.468, 12.268, 14.368], [-0.226, 2.705, 14.551], [-0.913, 5.862, 14.604], [-1.681, 9.085, 14.595], [-7.282, 7.415, 14.66], [1.644, 10.051, 15.488], [-4.713, 11.561, 15.549], [-3.105, 5.256, 15.535], [-0.784, 11.09, 15.53], [2.509, 6.76, 15.588], [0.755, 4.568, 15.596], [-3.923, 8.579, 15.626], [-5.618, 6.101, 15.607], [0.022, 7.819, 15.65], [-6.523, 9.453, 15.689], [-1.461, 3.961, 16.657], [-2.22, 7.222, 16.629], [-2.946, 10.458, 16.64], [-3.804, 13.509, 16.616], [-0.679, 0.757, 16.63], [0.188, 9.624, 17.265], [-4.581, 4.772, 17.288], [-5.442, 7.97, 17.263], [-6.211, 11.193, 17.31], [0.993, 6.352, 17.298], [-1.638, 2.199, 18.318], [-2.428, 5.439, 18.312], [-3.223, 8.632, 18.299], [-4.022, 11.806, 18.339], [3.182, 6.967, 18.291], [-1.489, 10.875, 18.387], [-2.307, 14.027, 18.341], [-7.142, 9.22, 18.332], [0.076, 4.418, 18.351], [-0.695, 7.654, 18.345], [-3.314, 3.481, 19.374], [-4.144, 6.678, 19.334], [-4.936, 9.857, 19.352], [2.278, 5.044, 19.372], [1.491, 8.262, 19.337], [-1.716, 9.096, 20.016], [-2.536, 12.287, 20.054], [-7.343, 7.442, 20.007], [-0.12, 2.633, 20.021], [-0.916, 5.869, 20.021], [1.699, 10.034, 21.027], [-3.119, 5.269, 21.026], [-3.902, 8.417, 21.011], [-4.72, 11.627, 21.047], [2.49, 6.839, 21.02], [-0.821, 11.06, 21.093], [-5.627, 6.214, 21.071], [-6.431, 9.374, 21.05], [0.762, 4.572, 21.064], [-0.026, 7.83, 21.04], [-1.446, 3.986, 22.098], [-2.188, 7.2, 22.093], [-3.003, 10.337, 22.084], [-3.815, 13.609, 22.106], [-0.592, 0.778, 22.1], [0.186, 9.595, 22.735], [-4.604, 4.849, 22.797], [-5.382, 7.992, 22.75], [-6.266, 11.102, 22.738], [0.935, 6.386, 22.698]]}}, {"contact_face": "(100)", "contact_strains_percent": [-1.4, -2.4], "area_angstrom2": 96.3, "formula": "Ge60Ni64Se54Zn48", "electron_barrier_eV": 0.89, "hole_barrier_eV": 1.4, "interface_energy_J_per_m2": 1.29, "rough_electron_barriers_at_the_semiconductors_upper_and_lower_faces_from_the_field_in_its_middle_eV": [0.96, 0.81], "k_mesh": [6, 2, 1], "largest_force_eV_per_angstrom": 0.055, "relaxation_settled": true, "thickest_mixed_layer_angstrom": 0.0, "contact_atoms": 124, "contact_atoms_over_3.6_angstrom_from_the_semiconductors": 93, "structure_from_the_learned_potential": {"lattice_angstrom": [[4.007, 4.007, 0.0], [-12.022, 12.022, 0.0], [5.34, -1.398, 41.88]], "species": ["Ni", "Ni", "Ni", "Ni", "Ni", "Ni", "Ni", "Ni", "Ni", "Ni", "Ge", "Ge", "Ge", "Ge", "Ge", "Ge", "Ge", "Ge", "Ge", "Ge", "Ni", "Ni", "Ni", "Ni", "Ni", "Ni", "Ni", "Ni", "Se", "Se", "Se", "Se", "Se", "Se", "Zn", "Zn", "Zn", "Zn", "Zn", "Zn", "Se", "Se", "Se", "Se", "Se", "Se", "Zn", "Zn", "Zn", "Zn", "Zn", "Zn", "Se", "Se", "Se", "Se", "Se", "Se", "Zn", "Zn", "Zn", "Zn", "Zn", "Zn", "Se", "Se", "Se", "Se", "Se", "Se", "Zn", "Zn", "Zn", "Zn", "Zn", "Zn", "Se", "Se", "Se", "Se", "Se", "Se", "Zn", "Zn", "Zn", "Zn", "Zn", "Zn", "Se", "Se", "Se", "Se", "Se", "Se", "Zn", "Zn", "Zn", "Zn", "Zn", "Zn", "Se", "Se", "Se", "Se", "Se", "Se", "Zn", "Zn", "Zn", "Zn", "Zn", "Zn", "Se", "Se", "Se", "Se", "Se", "Se", "Zn", "Zn", "Zn", "Zn", "Zn", "Zn", "Se", "Se", "Se", "Se", "Se", "Se", "Ni", "Ni", "Ni", "Ni", "Ni", "Ni", "Ge", "Ge", "Ge", "Ge", "Ge", "Ge", "Ge", "Ge", "Ge", "Ge", "Ni", "Ni", "Ni", "Ni", "Ni", "Ni", "Ni", "Ni", "Ni", "Ni", "Ge", "Ge", "Ge", "Ge", "Ge", "Ge", "Ge", "Ge", "Ge", "Ge", "Ni", "Ni", "Ni", "Ni", "Ni", "Ni", "Ni", "Ni", "Ni", "Ni", "Ge", "Ge", "Ge", "Ge", "Ge", "Ge", "Ge", "Ge", "Ge", "Ge", "Ni", "Ni", "Ni", "Ni", "Ni", "Ni", "Ni", "Ni", "Ni", "Ni", "Ge", "Ge", "Ge", "Ge", "Ge", "Ge", "Ge", "Ge", "Ge", "Ge", "Ni", "Ni", "Ni", "Ni", "Ni", "Ni", "Ni", "Ni", "Ni", "Ni", "Ge", "Ge", "Ge", "Ge", "Ge", "Ge", "Ge", "Ge", "Ge", "Ge"], "cartesian_positions_angstrom": [[-2.548, 2.911, -15.649], [-5.085, 5.417, -15.641], [-9.707, 10.187, -15.662], [-0.178, 0.695, -15.595], [-9.432, 13.015, -15.621], [-7.388, 7.875, -15.545], [-2.17, 5.618, -15.595], [-6.992, 10.504, -15.58], [-4.699, 8.221, -15.551], [0.129, 3.371, -15.487], [-7.748, 14.608, -14.672], [-0.748, 7.383, -14.596], [-5.492, 12.199, -14.447], [1.844, 4.832, -14.364], [-3.081, 9.803, -14.389], [-3.797, 6.494, -14.157], [-8.639, 11.376, -14.055], [1.027, 1.774, -13.907], [-6.163, 8.962, -13.824], [-1.607, 4.01, -13.825], [0.774, 6.489, -13.188], [-8.851, 13.405, -13.115], [-1.869, 6.16, -12.926], [-3.826, 11.637, -12.909], [3.682, 4.039, -12.901], [-6.725, 11.054, -12.895], [-4.076, 8.318, -12.866], [0.48, 3.784, -12.781], [-3.999, 6.269, -11.462], [-7.951, 9.654, -11.424], [-0.085, 1.921, -11.342], [-0.008, 5.648, -11.259], [-4.005, 10.006, -11.253], [-8.052, 14.324, -11.233], [-9.935, 10.023, -10.002], [-2.098, 6.058, -9.939], [-5.991, 6.043, -9.908], [1.934, 1.981, -9.912], [-6.053, 9.968, -9.9], [-2.009, 2.031, -9.841], [-6.027, 12.022, -8.558], [-1.956, 8.032, -8.522], [-9.992, 11.996, -8.523], [-2.039, 4.053, -8.511], [1.974, 3.998, -8.482], [-5.984, 8.001, -8.456], [-12.017, 12.002, -7.1], [-4.03, 12.015, -7.098], [-8.0, 12.025, -7.089], [-3.966, 8.024, -7.075], [-0.021, 4.016, -7.073], [0.003, 8.016, -7.052], [-8.016, 10.014, -5.683], [-8.013, 14.022, -5.672], [-4.0, 6.019, -5.665], [-4.006, 10.023, -5.671], [-0.004, 1.995, -5.686], [-0.004, 6.011, -5.66], [-2.004, 10.018, -4.25], [-6.011, 10.018, -4.25], [2.004, 6.011, -4.25], [-2.004, 6.011, -4.25], [-6.011, 14.025, -4.25], [2.004, 2.004, -4.25], [-6.011, 8.014, -2.834], [-6.011, 12.022, -2.834], [-2.004, 4.007, -2.834], [-2.004, 8.014, -2.834], [-10.018, 12.022, -2.834], [2.004, 4.007, -2.834], [0.0, 8.014, -1.417], [-4.007, 8.014, -1.417], [4.007, 4.007, -1.417], [0.0, 4.007, -1.417], [-4.007, 12.022, -1.417], [-8.014, 12.022, -1.417], [-4.007, 6.011, 0.0], [-4.007, 10.018, 0.0], [0.0, 2.004, 0.0], [0.0, 6.011, 0.0], [-8.014, 10.018, 0.0], [-8.014, 14.025, 0.0], [2.004, 6.011, 1.417], [-2.004, 6.011, 1.417], [-6.011, 14.025, 1.417], [2.004, 2.004, 1.417], [-2.004, 10.018, 1.417], [-6.011, 10.018, 1.417], [-2.004, 4.007, 2.834], [-2.004, 8.014, 2.834], [-10.018, 12.022, 2.834], [2.004, 4.007, 2.834], [-6.011, 8.014, 2.834], [-6.011, 12.022, 2.834], [4.007, 4.007, 4.25], [0.0, 4.007, 4.25], [-4.007, 12.022, 4.25], [-8.014, 12.022, 4.25], [0.0, 8.014, 4.25], [-4.007, 8.014, 4.25], [-0.022, 2.004, 5.654], [-0.021, 6.012, 5.666], [-8.015, 10.016, 5.667], [-8.002, 14.023, 5.671], [-4.003, 6.012, 5.678], [-3.996, 10.02, 5.676], [1.992, 2.022, 7.043], [-6.012, 10.008, 7.071], [1.978, 5.995, 7.071], [-5.996, 6.033, 7.097], [-2.005, 6.005, 7.105], [-10.005, 10.012, 7.1], [-10.044, 12.06, 8.46], [-2.023, 8.035, 8.512], [-1.98, 3.97, 8.507], [-5.96, 11.983, 8.507], [1.954, 4.0, 8.507], [-5.985, 8.037, 8.551], [-8.004, 12.117, 9.825], [-3.998, 4.043, 9.857], [-0.035, 0.099, 9.866], [-3.996, 8.114, 9.991], [-3.963, 11.92, 9.987], [-0.011, 3.865, 9.991], [-8.363, 10.058, 11.106], [-0.123, 5.99, 11.253], [-3.916, 6.03, 11.267], [-8.004, 14.106, 11.27], [0.003, 1.906, 11.48], [-3.669, 10.034, 11.542], [1.851, 5.702, 12.604], [-2.094, 5.971, 12.749], [-9.863, 13.497, 12.72], [-10.074, 10.312, 12.776], [-1.618, 9.613, 12.802], [-7.385, 10.753, 12.974], [2.008, 3.579, 13.686], [-5.244, 10.35, 13.667], [-7.775, 12.885, 13.754], [-2.785, 7.94, 13.828], [-0.176, 5.532, 13.913], [-3.599, 4.854, 14.198], [-10.881, 12.102, 14.234], [-5.983, 7.28, 14.352], [-8.567, 9.559, 14.468], [-1.149, 2.465, 14.521], [-4.429, 8.829, 15.307], [-9.33, 13.776, 15.37], [-1.932, 6.412, 15.411], [-4.11, 11.499, 15.386], [-6.9, 11.259, 15.406], [0.474, 3.928, 15.494], [-6.652, 14.081, 15.433], [-1.626, 9.154, 15.456], [0.722, 6.874, 15.533], [3.191, 4.309, 15.551], [-1.678, 4.333, 16.519], [-4.076, 6.723, 16.411], [-6.534, 9.145, 16.441], [-9.016, 11.613, 16.412], [0.682, 1.866, 16.562], [1.536, 5.158, 17.149], [-0.914, 7.563, 17.14], [-3.302, 9.939, 17.053], [-5.747, 12.378, 17.054], [-8.166, 14.715, 17.181], [-0.084, 3.55, 18.153], [-2.501, 5.97, 18.118], [-4.888, 8.348, 18.056], [-7.354, 10.781, 18.062], [-9.71, 13.129, 18.178], [-2.825, 3.231, 18.22], [-5.223, 5.658, 18.16], [-7.658, 8.031, 18.13], [-10.038, 10.445, 18.17], [-0.413, 0.787, 18.272], [-0.405, 5.646, 19.196], [-2.81, 8.073, 19.164], [-5.229, 10.452, 19.12], [-7.601, 12.849, 19.19], [1.995, 3.22, 19.233], [-1.207, 2.44, 19.859], [-3.622, 4.858, 19.831], [-6.019, 7.275, 19.787], [-8.407, 9.65, 19.799], [-10.82, 12.025, 19.885], [0.38, 4.03, 20.855], [-2.026, 6.445, 20.814], [-4.434, 8.869, 20.808], [-6.801, 11.222, 20.812], [-9.232, 13.631, 20.858], [0.7, 6.759, 20.903], [-1.719, 9.187, 20.875], [-4.109, 11.555, 20.852], [-6.487, 13.932, 20.903], [3.102, 4.352, 20.934], [-1.723, 4.342, 21.896], [-4.129, 6.768, 21.866], [-6.527, 9.132, 21.889], [-8.901, 11.526, 21.884], [0.687, 1.934, 21.936], [1.476, 5.148, 22.57], [-0.922, 7.55, 22.52], [-3.314, 9.967, 22.535], [-5.706, 12.325, 22.539], [-8.111, 14.744, 22.55], [-0.12, 3.566, 23.573], [-2.516, 5.956, 23.511], [-4.889, 8.373, 23.54], [-7.307, 10.762, 23.544], [-9.698, 13.13, 23.533], [-2.851, 3.255, 23.615], [-5.201, 5.631, 23.578], [-7.622, 8.057, 23.623], [-10.012, 10.421, 23.592], [-0.434, 0.799, 23.624], [-0.452, 5.684, 24.623], [-2.769, 8.042, 24.574], [-5.219, 10.466, 24.61], [-7.594, 12.876, 24.609], [1.971, 3.181, 24.616], [-1.265, 2.394, 25.241], [-3.568, 4.905, 25.285], [-5.986, 7.208, 25.233], [-8.443, 9.715, 25.277], [-10.792, 12.022, 25.246]]}, "structure_relaxed_in_r2scan": {"lattice_angstrom": [[4.007, 4.007, 0.0], [-12.022, 12.022, 0.0], [5.347, -1.39, 41.885]], "species": ["Ni", "Ni", "Ni", "Ni", "Ni", "Ni", "Ni", "Ni", "Ni", "Ni", "Ge", "Ge", "Ge", "Ge", "Ge", "Ge", "Ge", "Ge", "Ge", "Ge", "Ni", "Ni", "Ni", "Ni", "Ni", "Ni", "Ni", "Ni", "Se", "Se", "Se", "Se", "Se", "Se", "Zn", "Zn", "Zn", "Zn", "Zn", "Zn", "Se", "Se", "Se", "Se", "Se", "Se", "Zn", "Zn", "Zn", "Zn", "Zn", "Zn", "Se", "Se", "Se", "Se", "Se", "Se", "Zn", "Zn", "Zn", "Zn", "Zn", "Zn", "Se", "Se", "Se", "Se", "Se", "Se", "Zn", "Zn", "Zn", "Zn", "Zn", "Zn", "Se", "Se", "Se", "Se", "Se", "Se", "Zn", "Zn", "Zn", "Zn", "Zn", "Zn", "Se", "Se", "Se", "Se", "Se", "Se", "Zn", "Zn", "Zn", "Zn", "Zn", "Zn", "Se", "Se", "Se", "Se", "Se", "Se", "Zn", "Zn", "Zn", "Zn", "Zn", "Zn", "Se", "Se", "Se", "Se", "Se", "Se", "Zn", "Zn", "Zn", "Zn", "Zn", "Zn", "Se", "Se", "Se", "Se", "Se", "Se", "Ni", "Ni", "Ni", "Ni", "Ni", "Ni", "Ge", "Ge", "Ge", "Ge", "Ge", "Ge", "Ge", "Ge", "Ge", "Ge", "Ni", "Ni", "Ni", "Ni", "Ni", "Ni", "Ni", "Ni", "Ni", "Ni", "Ge", "Ge", "Ge", "Ge", "Ge", "Ge", "Ge", "Ge", "Ge", "Ge", "Ni", "Ni", "Ni", "Ni", "Ni", "Ni", "Ni", "Ni", "Ni", "Ni", "Ge", "Ge", "Ge", "Ge", "Ge", "Ge", "Ge", "Ge", "Ge", "Ge", "Ni", "Ni", "Ni", "Ni", "Ni", "Ni", "Ni", "Ni", "Ni", "Ni", "Ge", "Ge", "Ge", "Ge", "Ge", "Ge", "Ge", "Ge", "Ge", "Ge", "Ni", "Ni", "Ni", "Ni", "Ni", "Ni", "Ni", "Ni", "Ni", "Ni", "Ge", "Ge", "Ge", "Ge", "Ge", "Ge", "Ge", "Ge", "Ge", "Ge"], "cartesian_positions_angstrom": [[-2.561, 2.915, -15.631], [-5.095, 5.424, -15.645], [-9.706, 10.201, -15.652], [-0.174, 0.701, -15.578], [-9.436, 13.012, -15.614], [-7.35, 7.839, -15.541], [-2.179, 5.603, -15.58], [-6.998, 10.48, -15.563], [-4.696, 8.196, -15.558], [0.095, 3.364, -15.485], [-7.747, 14.609, -14.688], [-0.774, 7.391, -14.588], [-5.474, 12.188, -14.476], [1.819, 4.812, -14.384], [-3.078, 9.775, -14.371], [-3.804, 6.48, -14.153], [-8.635, 11.384, -14.041], [1.028, 1.786, -13.9], [-6.156, 8.926, -13.794], [-1.606, 4.006, -13.803], [0.763, 6.487, -13.188], [-8.851, 13.439, -13.119], [-1.884, 6.166, -12.911], [-3.84, 11.614, -12.922], [3.664, 4.038, -12.904], [-6.716, 11.028, -12.911], [-4.078, 8.298, -12.859], [0.468, 3.792, -12.766], [-3.992, 6.199, -11.489], [-7.947, 9.67, -11.414], [-0.09, 1.93, -11.342], [0.005, 5.672, -11.245], [-3.968, 9.995, -11.249], [-8.05, 14.327, -11.226], [-9.93, 10.045, -10.01], [-2.102, 6.062, -9.949], [-5.978, 6.031, -9.906], [1.926, 2.004, -9.915], [-6.032, 9.987, -9.925], [-2.002, 2.051, -9.834], [-6.016, 12.038, -8.557], [-1.957, 8.023, -8.509], [-9.989, 12.011, -8.52], [-2.037, 4.068, -8.494], [1.973, 4.012, -8.467], [-5.975, 8.007, -8.468], [-12.012, 12.004, -7.104], [-4.02, 12.021, -7.111], [-7.992, 12.03, -7.096], [-3.972, 8.025, -7.078], [-0.02, 4.019, -7.067], [0.003, 8.015, -7.048], [-8.012, 10.018, -5.681], [-8.012, 14.023, -5.669], [-4.002, 6.021, -5.66], [-4.004, 10.028, -5.67], [-0.004, 1.995, -5.679], [-0.003, 6.014, -5.651], [-2.004, 10.018, -4.25], [-6.011, 10.018, -4.25], [2.004, 6.011, -4.25], [-2.004, 6.011, -4.25], [-6.011, 14.025, -4.25], [2.004, 2.004, -4.25], [-6.011, 8.014, -2.834], [-6.011, 12.022, -2.834], [-2.004, 4.007, -2.834], [-2.004, 8.014, -2.834], [-10.018, 12.022, -2.834], [2.004, 4.007, -2.834], [0.0, 8.014, -1.417], [-4.007, 8.014, -1.417], [4.007, 4.007, -1.417], [0.0, 4.007, -1.417], [-4.007, 12.022, -1.417], [-8.014, 12.022, -1.417], [-4.007, 6.011, 0.0], [-4.007, 10.018, 0.0], [0.0, 2.004, 0.0], [0.0, 6.011, 0.0], [-8.014, 10.018, 0.0], [-8.014, 14.025, 0.0], [2.004, 6.011, 1.417], [-2.004, 6.011, 1.417], [-6.011, 14.025, 1.417], [2.004, 2.004, 1.417], [-2.004, 10.018, 1.417], [-6.011, 10.018, 1.417], [-2.004, 4.007, 2.834], [-2.004, 8.014, 2.834], [-10.018, 12.022, 2.834], [2.004, 4.007, 2.834], [-6.011, 8.014, 2.834], [-6.011, 12.022, 2.834], [4.007, 4.007, 4.25], [0.0, 4.007, 4.25], [-4.007, 12.022, 4.25], [-8.014, 12.022, 4.25], [0.0, 8.014, 4.25], [-4.007, 8.014, 4.25], [-0.02, 2.006, 5.648], [-0.021, 6.013, 5.662], [-8.014, 10.016, 5.666], [-8.0, 14.025, 5.667], [-4.006, 6.012, 5.673], [-3.997, 10.021, 5.672], [1.993, 2.032, 7.041], [-6.013, 10.007, 7.078], [1.981, 5.995, 7.066], [-5.999, 6.036, 7.104], [-2.01, 6.009, 7.108], [-10.005, 10.012, 7.107], [-10.056, 12.07, 8.445], [-2.038, 8.036, 8.502], [-1.972, 3.969, 8.485], [-5.966, 11.986, 8.506], [1.965, 4.007, 8.496], [-5.983, 8.039, 8.552], [-8.021, 12.123, 9.82], [-3.998, 4.028, 9.833], [-0.034, 0.102, 9.883], [-3.999, 8.109, 10.024], [-3.964, 11.933, 9.988], [-0.005, 3.884, 9.984], [-8.351, 10.067, 11.099], [-0.107, 6.0, 11.249], [-3.924, 5.99, 11.251], [-8.007, 14.098, 11.271], [0.014, 1.941, 11.479], [-3.678, 10.054, 11.566], [1.862, 5.775, 12.624], [-2.121, 5.948, 12.752], [-9.879, 13.542, 12.713], [-10.066, 10.281, 12.785], [-1.608, 9.637, 12.824], [-7.384, 10.726, 12.988], [2.012, 3.626, 13.665], [-5.245, 10.318, 13.672], [-7.803, 12.873, 13.741], [-2.767, 7.925, 13.797], [-0.186, 5.458, 13.868], [-3.606, 4.818, 14.206], [-10.859, 12.112, 14.234], [-5.981, 7.328, 14.329], [-8.557, 9.541, 14.485], [-1.112, 2.468, 14.538], [-4.39, 8.838, 15.317], [-9.328, 13.793, 15.353], [-1.909, 6.384, 15.392], [-4.116, 11.483, 15.39], [-6.915, 11.254, 15.4], [0.474, 3.944, 15.525], [-6.652, 14.054, 15.413], [-1.658, 9.165, 15.434], [0.73, 6.804, 15.492], [3.197, 4.307, 15.562], [-1.689, 4.312, 16.515], [-4.069, 6.718, 16.377], [-6.522, 9.142, 16.422], [-9.031, 11.614, 16.386], [0.692, 1.874, 16.564], [1.538, 5.156, 17.177], [-0.897, 7.568, 17.116], [-3.303, 9.944, 17.077], [-5.748, 12.377, 17.053], [-8.163, 14.706, 17.181], [-0.089, 3.535, 18.181], [-2.505, 5.966, 18.11], [-4.886, 8.347, 18.068], [-7.354, 10.777, 18.057], [-9.706, 13.122, 18.185], [-2.819, 3.244, 18.237], [-5.206, 5.674, 18.145], [-7.649, 8.049, 18.13], [-10.028, 10.455, 18.17], [-0.396, 0.786, 18.278], [-0.41, 5.656, 19.182], [-2.796, 8.081, 19.133], [-5.222, 10.455, 19.112], [-7.586, 12.853, 19.178], [2.0, 3.214, 19.231], [-1.213, 2.437, 19.872], [-3.622, 4.876, 19.824], [-6.02, 7.272, 19.783], [-8.4, 9.652, 19.8], [-10.809, 12.019, 19.894], [0.37, 4.043, 20.852], [-2.034, 6.458, 20.815], [-4.428, 8.86, 20.814], [-6.802, 11.222, 20.813], [-9.216, 13.62, 20.863], [0.684, 6.776, 20.899], [-1.717, 9.183, 20.875], [-4.109, 11.555, 20.859], [-6.478, 13.922, 20.912], [3.109, 4.35, 20.919], [-1.73, 4.353, 21.889], [-4.134, 6.767, 21.869], [-6.525, 9.129, 21.884], [-8.899, 11.522, 21.887], [0.695, 1.934, 21.914], [1.48, 5.147, 22.563], [-0.927, 7.543, 22.549], [-3.319, 9.959, 22.545], [-5.707, 12.318, 22.56], [-8.117, 14.744, 22.565], [-0.118, 3.549, 23.56], [-2.534, 5.954, 23.511], [-4.902, 8.364, 23.541], [-7.307, 10.751, 23.544], [-9.717, 13.136, 23.541], [-2.838, 3.25, 23.601], [-5.211, 5.635, 23.574], [-7.612, 8.052, 23.621], [-10.015, 10.424, 23.589], [-0.43, 0.812, 23.604], [-0.447, 5.675, 24.601], [-2.773, 8.039, 24.586], [-5.216, 10.468, 24.613], [-7.604, 12.873, 24.608], [1.975, 3.202, 24.607], [-1.252, 2.395, 25.249], [-3.566, 4.898, 25.291], [-5.972, 7.206, 25.262], [-8.447, 9.719, 25.288], [-10.797, 12.026, 25.249]]}}, {"contact_face": "(010)", "contact_strains_percent": [6.7, -2.4], "area_angstrom2": 64.2, "formula": "Ge36Ni38Se36Zn32", "electron_barrier_eV": 1.03, "hole_barrier_eV": 1.26, "interface_energy_J_per_m2": 1.17, "k_mesh": [4, 4, 1], "largest_force_eV_per_angstrom": 0.054, "relaxation_settled": true, "thickest_mixed_layer_angstrom": 0.0, "contact_atoms": 74, "contact_atoms_over_3.6_angstrom_from_the_semiconductors": 52, "structure_from_the_learned_potential": {"lattice_angstrom": [[8.015, 0.0, 0.0], [0.0, 8.015, 0.0], [-0.623, -0.606, 39.782]], "species": ["Ni", "Ni", "Ni", "Ge", "Ni", "Ge", "Ge", "Ge", "Ge", "Ge", "Ni", "Ge", "Ni", "Ge", "Ni", "Ni", "Ni", "Se", "Se", "Se", "Se", "Zn", "Zn", "Zn", "Zn", "Se", "Se", "Se", "Se", "Zn", "Zn", "Zn", "Zn", "Se", "Se", "Se", "Se", "Zn", "Zn", "Zn", "Zn", "Se", "Se", "Se", "Se", "Zn", "Zn", "Zn", "Zn", "Se", "Se", "Se", "Se", "Zn", "Zn", "Zn", "Zn", "Se", "Se", "Se", "Se", "Zn", "Zn", "Zn", "Zn", "Se", "Se", "Se", "Se", "Zn", "Zn", "Zn", "Zn", "Se", "Se", "Se", "Se", "Zn", "Zn", "Zn", "Zn", "Se", "Se", "Se", "Se", "Ni", "Ni", "Ni", "Ge", "Ge", "Ni", "Ni", "Ge", "Ge", "Ni", "Ge", "Ge", "Ni", "Ge", "Ge", "Ni", "Ni", "Ni", "Ni", "Ni", "Ni", "Ge", "Ge", "Ge", "Ge", "Ge", "Ge", "Ge", "Ge", "Ni", "Ni", "Ni", "Ni", "Ni", "Ni", "Ni", "Ni", "Ge", "Ge", "Ge", "Ge", "Ge", "Ge", "Ge", "Ge", "Ni", "Ni", "Ni", "Ni", "Ni", "Ni", "Ni", "Ni", "Ge", "Ge", "Ge", "Ge"], "cartesian_positions_angstrom": [[4.22, 3.868, -14.995], [0.237, 7.902, -14.949], [2.718, 6.353, -14.923], [0.361, 5.515, -14.919], [6.717, 2.431, -14.868], [4.448, 1.492, -14.886], [5.041, 6.31, -14.84], [1.029, 2.317, -14.834], [1.98, 0.037, -13.445], [2.495, 4.574, -13.408], [6.83, 6.369, -13.358], [5.853, 4.138, -13.34], [2.828, 2.256, -13.344], [6.694, 0.67, -13.272], [4.323, 7.902, -13.048], [0.173, 3.96, -13.05], [4.079, 3.973, -11.88], [7.927, 2.076, -11.444], [0.089, 5.867, -11.399], [4.133, 6.182, -11.277], [4.02, 1.754, -11.283], [1.923, 1.924, -9.961], [2.082, 6.04, -9.949], [6.164, 6.018, -9.913], [6.081, 2.081, -9.875], [1.997, 3.979, -8.576], [6.046, 0.028, -8.512], [1.975, 7.997, -8.486], [6.006, 4.044, -8.464], [4.02, 0.0, -7.104], [0.024, 4.007, -7.09], [3.971, 3.999, -7.086], [8.005, 0.005, -7.045], [4.001, 6.012, -5.682], [4.005, 1.996, -5.677], [0.002, 6.002, -5.664], [0.005, 2.017, -5.66], [6.011, 2.004, -4.25], [6.011, 6.011, -4.25], [2.004, 2.004, -4.25], [2.004, 6.011, -4.25], [6.011, 4.007, -2.834], [6.011, 8.014, -2.834], [2.004, 4.007, -2.834], [2.004, 8.014, -2.834], [0.0, 8.014, -1.417], [0.0, 4.007, -1.417], [4.007, 8.014, -1.417], [4.007, 4.007, -1.417], [0.0, 2.004, 0.0], [0.0, 6.011, 0.0], [4.007, 2.004, 0.0], [4.007, 6.011, 0.0], [2.004, 6.011, 1.417], [2.004, 2.004, 1.417], [6.011, 6.011, 1.417], [6.011, 2.004, 1.417], [2.004, 8.014, 2.834], [2.004, 4.007, 2.834], [6.011, 8.014, 2.834], [6.011, 4.007, 2.834], [4.007, 4.007, 4.25], [4.007, 8.014, 4.25], [0.0, 4.007, 4.25], [0.0, 0.0, 4.25], [4.011, 6.013, 5.678], [3.99, 1.998, 5.661], [-0.006, 6.016, 5.683], [0.005, 2.0, 5.664], [6.003, 2.012, 7.044], [2.007, 6.047, 7.084], [2.0, 1.981, 7.09], [6.007, 5.997, 7.105], [1.96, 4.013, 8.464], [6.021, 0.028, 8.486], [5.974, 3.969, 8.512], [2.026, 0.005, 8.576], [3.922, 3.938, 9.876], [-0.015, 3.853, 9.911], [7.977, 7.939, 9.947], [4.08, 0.077, 9.961], [7.836, 5.885, 11.273], [4.249, 5.996, 11.286], [0.136, 1.915, 11.4], [3.923, 2.087, 11.444], [2.03, 5.938, 11.888], [2.042, 1.826, 13.043], [6.107, 5.697, 13.036], [5.329, 3.324, 13.27], [1.861, 4.161, 13.341], [3.738, 7.197, 13.344], [7.644, 3.19, 13.358], [1.418, 7.522, 13.407], [5.961, 0.028, 13.44], [3.569, 3.302, 14.867], [3.682, 0.977, 14.833], [7.699, 4.978, 14.836], [7.656, 7.3, 14.922], [4.503, 5.571, 14.879], [0.482, 1.642, 14.914], [6.111, 1.77, 14.948], [2.127, 5.799, 14.994], [3.658, 7.253, 16.554], [7.628, 3.266, 16.547], [2.156, 1.745, 16.619], [6.161, 5.736, 16.608], [1.327, 7.448, 16.611], [5.286, 3.425, 16.568], [1.944, 4.071, 16.59], [5.965, 0.051, 16.584], [3.804, 0.924, 18.233], [7.806, 4.935, 18.232], [4.436, 5.613, 18.233], [0.425, 1.617, 18.236], [3.613, 3.272, 18.233], [7.623, 7.282, 18.223], [2.115, 5.782, 18.231], [6.12, 1.777, 18.212], [3.638, 7.252, 19.909], [7.645, 3.247, 19.91], [2.145, 1.746, 19.868], [6.151, 5.76, 19.867], [1.301, 7.425, 19.895], [5.315, 3.418, 19.883], [1.968, 4.08, 19.89], [5.982, 0.078, 19.887], [3.788, 0.951, 21.542], [7.78, 4.965, 21.541], [4.462, 5.598, 21.542], [0.456, 1.587, 21.545], [3.616, 3.272, 21.545], [7.616, 7.286, 21.569], [2.114, 5.779, 21.553], [6.125, 1.775, 21.548], [3.66, 7.242, 23.167], [7.65, 3.234, 23.159], [2.145, 1.73, 23.221], [6.13, 5.776, 23.229], [1.329, 7.439, 23.194], [5.322, 3.446, 23.188], [1.95, 4.06, 23.167], [5.971, 0.102, 23.213]]}, "structure_relaxed_in_r2scan": {"lattice_angstrom": [[8.015, 0.0, 0.0], [0.0, 8.015, 0.0], [-0.617, -0.614, 39.844]], "species": ["Ni", "Ni", "Ni", "Ge", "Ni", "Ge", "Ge", "Ge", "Ge", "Ge", "Ni", "Ge", "Ni", "Ge", "Ni", "Ni", "Ni", "Se", "Se", "Se", "Se", "Zn", "Zn", "Zn", "Zn", "Se", "Se", "Se", "Se", "Zn", "Zn", "Zn", "Zn", "Se", "Se", "Se", "Se", "Zn", "Zn", "Zn", "Zn", "Se", "Se", "Se", "Se", "Zn", "Zn", "Zn", "Zn", "Se", "Se", "Se", "Se", "Zn", "Zn", "Zn", "Zn", "Se", "Se", "Se", "Se", "Zn", "Zn", "Zn", "Zn", "Se", "Se", "Se", "Se", "Zn", "Zn", "Zn", "Zn", "Se", "Se", "Se", "Se", "Zn", "Zn", "Zn", "Zn", "Se", "Se", "Se", "Se", "Ni", "Ni", "Ni", "Ge", "Ge", "Ni", "Ni", "Ge", "Ge", "Ni", "Ge", "Ge", "Ni", "Ge", "Ge", "Ni", "Ni", "Ni", "Ni", "Ni", "Ni", "Ge", "Ge", "Ge", "Ge", "Ge", "Ge", "Ge", "Ge", "Ni", "Ni", "Ni", "Ni", "Ni", "Ni", "Ni", "Ni", "Ge", "Ge", "Ge", "Ge", "Ge", "Ge", "Ge", "Ge", "Ni", "Ni", "Ni", "Ni", "Ni", "Ni", "Ni", "Ni", "Ge", "Ge", "Ge", "Ge"], "cartesian_positions_angstrom": [[4.22, 3.891, -15.059], [0.227, 7.923, -15.008], [2.716, 6.361, -14.988], [0.383, 5.531, -14.93], [6.711, 2.449, -14.895], [4.48, 1.509, -14.901], [5.037, 6.3, -14.846], [1.015, 2.317, -14.843], [2.015, 0.071, -13.55], [2.501, 4.59, -13.47], [6.847, 6.36, -13.396], [5.855, 4.15, -13.377], [2.85, 2.27, -13.405], [6.714, 0.658, -13.308], [4.353, 7.911, -13.064], [0.193, 3.934, -13.042], [4.055, 3.975, -11.924], [7.956, 2.075, -11.42], [0.046, 5.868, -11.376], [4.129, 6.159, -11.254], [4.006, 1.776, -11.271], [1.924, 1.927, -9.929], [2.06, 6.024, -9.946], [6.146, 6.003, -9.874], [6.086, 2.086, -9.878], [1.994, 3.979, -8.547], [6.047, 0.031, -8.496], [1.976, 7.983, -8.471], [6.008, 4.028, -8.433], [4.022, -0.004, -7.104], [0.026, 4.004, -7.08], [3.969, 3.995, -7.079], [8.005, 0.002, -7.043], [4.003, 6.009, -5.672], [4.004, 1.992, -5.666], [0.002, 6.003, -5.654], [0.006, 2.011, -5.649], [6.011, 2.004, -4.25], [6.011, 6.011, -4.25], [2.004, 2.004, -4.25], [2.004, 6.011, -4.25], [6.011, 4.007, -2.834], [6.011, 8.014, -2.834], [2.004, 4.007, -2.834], [2.004, 8.014, -2.834], [0.0, 8.014, -1.417], [0.0, 4.007, -1.417], [4.007, 8.014, -1.417], [4.007, 4.007, -1.417], [0.0, 2.004, 0.0], [0.0, 6.011, 0.0], [4.007, 2.004, 0.0], [4.007, 6.011, 0.0], [2.004, 6.011, 1.417], [2.004, 2.004, 1.417], [6.011, 6.011, 1.417], [6.011, 2.004, 1.417], [2.004, 8.014, 2.834], [2.004, 4.007, 2.834], [6.011, 8.014, 2.834], [6.011, 4.007, 2.834], [4.007, 4.007, 4.25], [4.007, 8.014, 4.25], [0.0, 4.007, 4.25], [0.0, 0.0, 4.25], [4.016, 6.014, 5.664], [3.996, 1.997, 5.647], [-0.002, 6.015, 5.67], [0.005, 2.002, 5.652], [6.005, 2.013, 7.037], [2.012, 6.051, 7.073], [2.003, 1.978, 7.075], [6.012, 5.997, 7.099], [1.977, 4.012, 8.424], [6.037, 0.028, 8.463], [5.975, 3.972, 8.489], [2.026, 0.01, 8.54], [3.919, 3.932, 9.867], [0.004, 3.872, 9.863], [7.994, 7.959, 9.936], [4.078, 0.078, 9.92], [7.86, 5.89, 11.241], [4.229, 6.01, 11.259], [0.138, 1.957, 11.362], [3.928, 2.062, 11.403], [2.03, 5.962, 11.907], [2.067, 1.808, 13.021], [6.11, 5.667, 13.046], [5.343, 3.305, 13.286], [1.851, 4.161, 13.356], [3.733, 7.169, 13.385], [7.653, 3.174, 13.378], [1.413, 7.517, 13.448], [5.93, -0.006, 13.523], [3.553, 3.307, 14.87], [3.687, 0.99, 14.818], [7.72, 4.983, 14.823], [7.653, 7.302, 14.964], [4.493, 5.536, 14.877], [0.469, 1.619, 14.904], [6.093, 1.777, 14.984], [2.112, 5.799, 15.036], [3.663, 7.259, 16.528], [7.621, 3.267, 16.536], [2.161, 1.742, 16.612], [6.162, 5.734, 16.599], [1.329, 7.462, 16.623], [5.277, 3.435, 16.569], [1.931, 4.06, 16.598], [5.954, 0.054, 16.597], [3.806, 0.924, 18.238], [7.804, 4.932, 18.236], [4.435, 5.618, 18.236], [0.428, 1.621, 18.247], [3.609, 3.278, 18.253], [7.618, 7.29, 18.236], [2.109, 5.785, 18.224], [6.115, 1.787, 18.219], [3.639, 7.252, 19.918], [7.65, 3.247, 19.923], [2.146, 1.746, 19.897], [6.152, 5.759, 19.88], [1.297, 7.431, 19.91], [5.313, 3.426, 19.907], [1.964, 4.087, 19.903], [5.974, 0.083, 19.899], [3.785, 0.948, 21.572], [7.772, 4.967, 21.568], [4.469, 5.604, 21.573], [0.458, 1.582, 21.575], [3.616, 3.279, 21.581], [7.609, 7.292, 21.594], [2.11, 5.785, 21.568], [6.12, 1.782, 21.562], [3.663, 7.242, 23.218], [7.659, 3.23, 23.2], [2.142, 1.723, 23.282], [6.131, 5.785, 23.278], [1.33, 7.447, 23.217], [5.337, 3.458, 23.215], [1.943, 4.06, 23.19], [5.963, 0.113, 23.247]]}}, {"contact_face": "(001)", "contact_strains_percent": [3.9, 1.3], "area_angstrom2": 96.3, "formula": "Ge60Ni63Se54Zn48", "electron_barrier_eV": 1.38, "hole_barrier_eV": 0.91, "interface_energy_J_per_m2": 1.35, "rough_electron_barriers_at_the_semiconductors_upper_and_lower_faces_from_the_field_in_its_middle_eV": [1.81, 0.96], "k_mesh": [4, 4, 1], "largest_force_eV_per_angstrom": 0.045, "relaxation_settled": true, "thickest_mixed_layer_angstrom": 0.0, "contact_atoms": 123, "contact_atoms_over_3.6_angstrom_from_the_semiconductors": 91, "structure_from_the_learned_potential": {"lattice_angstrom": [[4.007, 8.015, 0.0], [-8.015, 8.015, 0.0], [1.709, -2.825, 42.339]], "species": ["Ge", "Ge", "Ge", "Ge", "Ge", "Ge", "Ge", "Ge", "Ge", "Ge", "Ni", "Ni", "Ni", "Ni", "Ni", "Ni", "Ni", "Ni", "Ni", "Ni", "Ge", "Ge", "Ge", "Ge", "Ge", "Ni", "Ni", "Se", "Se", "Se", "Se", "Se", "Se", "Zn", "Zn", "Zn", "Zn", "Zn", "Zn", "Se", "Se", "Se", "Se", "Se", "Se", "Zn", "Zn", "Zn", "Zn", "Zn", "Zn", "Se", "Se", "Se", "Se", "Se", "Se", "Zn", "Zn", "Zn", "Zn", "Zn", "Zn", "Se", "Se", "Se", "Se", "Se", "Se", "Zn", "Zn", "Zn", "Zn", "Zn", "Zn", "Se", "Se", "Se", "Se", "Se", "Se", "Zn", "Zn", "Zn", "Zn", "Zn", "Zn", "Se", "Se", "Se", "Se", "Se", "Se", "Zn", "Zn", "Zn", "Zn", "Zn", "Zn", "Se", "Se", "Se", "Se", "Se", "Se", "Zn", "Zn", "Zn", "Zn", "Zn", "Zn", "Se", "Se", "Se", "Se", "Se", "Se", "Zn", "Zn", "Zn", "Zn", "Zn", "Se", "Se", "Se", "Se", "Se", "Se", "Zn", "Ni", "Ge", "Ge", "Ge", "Ge", "Ge", "Ni", "Ni", "Ni", "Ni", "Ni", "Ni", "Ni", "Ni", "Ni", "Ni", "Ge", "Ge", "Ge", "Ge", "Ge", "Ge", "Ge", "Ge", "Ge", "Ge", "Ni", "Ni", "Ni", "Ni", "Ni", "Ni", "Ni", "Ni", "Ni", "Ni", "Ge", "Ge", "Ge", "Ge", "Ge", "Ge", "Ge", "Ge", "Ge", "Ge", "Ni", "Ni", "Ni", "Ni", "Ni", "Ni", "Ni", "Ni", "Ni", "Ni", "Ge", "Ge", "Ge", "Ge", "Ge", "Ge", "Ge", "Ge", "Ge", "Ge", "Ni", "Ni", "Ni", "Ni", "Ni", "Ni", "Ni", "Ni", "Ni", "Ni", "Ge", "Ge", "Ge", "Ge", "Ge", "Ge", "Ge", "Ge", "Ge", "Ge", "Ni", "Ni", "Ni", "Ni", "Ni", "Ni", "Ni", "Ni", "Ni", "Ni"], "cartesian_positions_angstrom": [[-0.701, 10.715, -16.201], [1.675, 5.905, -16.15], [-1.478, 4.205, -16.031], [-3.975, 9.124, -16.062], [-7.137, 7.563, -15.983], [-3.469, 11.788, -15.0], [-4.183, 5.358, -14.936], [2.495, 8.715, -14.889], [-6.392, 10.258, -14.866], [-0.858, 6.974, -14.893], [0.194, 9.258, -14.632], [-3.17, 7.518, -14.628], [-2.468, 13.969, -14.435], [-5.708, 12.523, -14.404], [-0.8, 2.873, -14.112], [-1.352, 11.492, -14.056], [1.339, 6.865, -14.009], [-2.041, 5.149, -13.925], [-4.239, 9.806, -13.697], [-7.407, 8.448, -13.676], [-1.935, 9.222, -13.606], [0.89, 11.119, -13.331], [0.265, 4.81, -13.268], [-4.493, 14.346, -13.3], [-5.101, 7.556, -13.264], [-3.734, 12.125, -12.694], [-0.238, 8.042, -12.554], [0.048, 1.858, -11.699], [-4.116, 6.04, -11.443], [-4.01, 10.217, -11.374], [0.131, 9.91, -11.22], [0.001, 6.149, -11.197], [-4.019, 13.755, -11.008], [-6.104, 10.058, -10.107], [-1.751, 1.88, -10.023], [-2.168, 6.075, -9.955], [-2.01, 10.097, -9.94], [-5.882, 6.049, -9.829], [1.953, 5.956, -9.718], [-1.995, 3.978, -8.621], [-2.0, 8.067, -8.53], [-6.008, 8.102, -8.539], [1.938, 3.904, -8.46], [2.048, 8.018, -8.452], [-1.992, 12.034, -8.458], [-3.955, 3.989, -7.108], [-4.011, 8.038, -7.105], [-0.002, 8.036, -7.084], [-4.028, 12.001, -7.079], [-0.07, 4.007, -7.081], [-7.964, 8.016, -7.056], [-0.01, 2.009, -5.655], [-0.007, 6.019, -5.682], [0.004, 10.025, -5.664], [-4.0, 6.013, -5.7], [-4.007, 10.011, -5.658], [-4.004, 14.013, -5.672], [-6.011, 6.011, -4.25], [-6.011, 10.018, -4.25], [2.004, 6.011, -4.25], [-2.004, 2.004, -4.25], [-2.004, 6.011, -4.25], [-2.004, 10.018, -4.25], [-6.011, 8.014, -2.834], [-6.011, 12.022, -2.834], [2.004, 8.014, -2.834], [-2.004, 4.007, -2.834], [-2.004, 8.014, -2.834], [-2.004, 12.022, -2.834], [-4.007, 4.007, -1.417], [-4.007, 8.014, -1.417], [-4.007, 12.022, -1.417], [-8.014, 8.014, -1.417], [0.0, 4.007, -1.417], [0.0, 8.014, -1.417], [-4.007, 6.011, 0.0], [-4.007, 10.018, 0.0], [-4.007, 14.025, 0.0], [0.0, 2.004, 0.0], [0.0, 6.011, 0.0], [0.0, 10.018, 0.0], [-2.004, 2.004, 1.417], [-2.004, 6.011, 1.417], [-2.004, 10.018, 1.417], [-6.011, 6.011, 1.417], [-6.011, 10.018, 1.417], [2.004, 6.011, 1.417], [-2.004, 4.007, 2.834], [-2.004, 8.014, 2.834], [-2.004, 12.022, 2.834], [-6.011, 8.014, 2.834], [-6.011, 12.022, 2.834], [2.004, 8.014, 2.834], [-8.014, 8.014, 4.25], [0.0, 4.007, 4.25], [0.0, 8.014, 4.25], [-4.007, 4.007, 4.25], [-4.007, 8.014, 4.25], [-4.007, 12.022, 4.25], [0.009, 2.003, 5.677], [0.034, 6.005, 5.65], [0.026, 10.02, 5.658], [-4.037, 6.011, 5.633], [-4.032, 10.021, 5.668], [-4.039, 14.025, 5.651], [-2.006, 6.007, 6.988], [-2.0, 10.026, 7.033], [-6.046, 6.127, 7.075], [2.017, 9.914, 7.135], [2.009, 6.102, 7.155], [-6.018, 9.899, 7.16], [-1.973, 7.988, 8.397], [-1.984, 12.069, 8.425], [-2.019, 4.037, 8.453], [-6.023, 12.008, 8.529], [2.177, 8.016, 8.614], [-6.137, 7.968, 8.608], [-4.017, 7.854, 9.706], [0.091, 8.038, 9.736], [-3.949, 11.991, 9.824], [-0.047, 4.193, 9.879], [-3.996, 4.088, 9.899], [-0.522, 10.047, 11.024], [-4.115, 9.849, 11.149], [0.039, 6.178, 11.374], [-0.485, 2.259, 11.443], [-3.802, 6.025, 11.388], [-3.984, 13.751, 11.529], [-6.278, 9.711, 12.174], [-1.853, 5.914, 12.714], [2.111, 5.553, 13.146], [-1.004, 3.802, 13.32], [-3.39, 8.885, 13.341], [-0.172, 10.196, 13.35], [-6.665, 7.147, 13.396], [-4.303, 6.58, 13.67], [-3.5, 13.001, 13.844], [-1.225, 8.111, 13.966], [2.095, 9.702, 13.935], [1.302, 3.418, 13.988], [-3.098, 4.023, 14.413], [-0.006, 5.666, 14.472], [-5.528, 8.952, 14.431], [3.215, 7.294, 14.505], [-2.207, 10.536, 14.539], [-1.378, 12.762, 14.868], [0.939, 7.864, 14.902], [-4.532, 11.13, 14.865], [0.187, 1.512, 14.992], [-2.305, 6.254, 15.039], [-4.766, 7.384, 16.009], [-3.971, 13.799, 16.053], [-2.373, 2.58, 16.114], [-1.558, 9.029, 16.161], [0.781, 4.23, 16.158], [-7.073, 8.024, 16.608], [-1.537, 4.789, 16.684], [-3.891, 9.654, 16.604], [1.694, 6.421, 16.624], [-0.664, 11.287, 16.618], [-0.284, 2.413, 17.286], [-2.694, 7.222, 17.239], [-5.098, 12.021, 17.216], [0.534, 8.811, 17.252], [-1.872, 13.644, 17.224], [-5.966, 9.792, 17.803], [-0.371, 6.569, 17.832], [-2.765, 11.411, 17.785], [2.854, 8.169, 17.8], [-3.598, 4.99, 17.856], [-6.636, 7.117, 18.87], [-1.04, 3.906, 18.93], [-3.442, 8.732, 18.875], [2.176, 5.501, 18.876], [-0.224, 10.326, 18.884], [-4.322, 6.5, 19.46], [1.289, 3.268, 19.449], [-1.118, 8.086, 19.446], [-3.515, 12.895, 19.44], [2.096, 9.668, 19.449], [-5.522, 8.887, 20.072], [0.097, 5.676, 20.094], [-2.316, 10.49, 20.064], [3.302, 7.271, 20.065], [-3.125, 4.074, 20.107], [0.169, 1.501, 20.639], [-2.233, 6.317, 20.646], [-4.639, 11.129, 20.627], [0.974, 7.91, 20.64], [-1.439, 12.734, 20.636], [-4.767, 7.396, 21.71], [0.834, 4.168, 21.722], [-1.572, 8.992, 21.705], [-3.968, 13.794, 21.709], [-2.369, 2.561, 21.722], [-7.085, 8.015, 22.264], [-1.498, 4.811, 22.283], [-3.891, 9.638, 22.264], [1.721, 6.411, 22.279], [-0.685, 11.228, 22.259], [-0.285, 2.405, 22.914], [-2.682, 7.218, 22.9], [-5.084, 12.023, 22.9], [0.51, 8.808, 22.908], [-1.872, 13.641, 22.895], [-5.978, 9.781, 23.466], [-0.369, 6.568, 23.475], [-2.77, 11.42, 23.458], [2.852, 8.179, 23.451], [-3.582, 4.981, 23.473], [-6.618, 7.124, 24.531], [-1.049, 3.911, 24.552], [-3.442, 8.722, 24.51], [2.178, 5.481, 24.55], [-0.242, 10.319, 24.521], [-4.334, 6.489, 25.12], [1.263, 3.221, 25.132], [-1.136, 8.08, 25.11], [-3.49, 12.921, 25.146], [2.145, 9.691, 25.105], [-5.479, 8.862, 25.762], [0.106, 5.637, 25.728], [-2.341, 10.506, 25.692], [3.332, 7.255, 25.704], [-3.159, 4.035, 25.716]]}, "structure_relaxed_in_r2scan": {"lattice_angstrom": [[4.007, 8.015, 0.0], [-8.015, 8.015, 0.0], [1.713, -2.822, 42.319]], "species": ["Ge", "Ge", "Ge", "Ge", "Ge", "Ge", "Ge", "Ge", "Ge", "Ge", "Ni", "Ni", "Ni", "Ni", "Ni", "Ni", "Ni", "Ni", "Ni", "Ni", "Ge", "Ge", "Ge", "Ge", "Ge", "Ni", "Ni", "Se", "Se", "Se", "Se", "Se", "Se", "Zn", "Zn", "Zn", "Zn", "Zn", "Zn", "Se", "Se", "Se", "Se", "Se", "Se", "Zn", "Zn", "Zn", "Zn", "Zn", "Zn", "Se", "Se", "Se", "Se", "Se", "Se", "Zn", "Zn", "Zn", "Zn", "Zn", "Zn", "Se", "Se", "Se", "Se", "Se", "Se", "Zn", "Zn", "Zn", "Zn", "Zn", "Zn", "Se", "Se", "Se", "Se", "Se", "Se", "Zn", "Zn", "Zn", "Zn", "Zn", "Zn", "Se", "Se", "Se", "Se", "Se", "Se", "Zn", "Zn", "Zn", "Zn", "Zn", "Zn", "Se", "Se", "Se", "Se", "Se", "Se", "Zn", "Zn", "Zn", "Zn", "Zn", "Zn", "Se", "Se", "Se", "Se", "Se", "Se", "Zn", "Zn", "Zn", "Zn", "Zn", "Se", "Se", "Se", "Se", "Se", "Se", "Zn", "Ni", "Ge", "Ge", "Ge", "Ge", "Ge", "Ni", "Ni", "Ni", "Ni", "Ni", "Ni", "Ni", "Ni", "Ni", "Ni", "Ge", "Ge", "Ge", "Ge", "Ge", "Ge", "Ge", "Ge", "Ge", "Ge", "Ni", "Ni", "Ni", "Ni", "Ni", "Ni", "Ni", "Ni", "Ni", "Ni", "Ge", "Ge", "Ge", "Ge", "Ge", "Ge", "Ge", "Ge", "Ge", "Ge", "Ni", "Ni", "Ni", "Ni", "Ni", "Ni", "Ni", "Ni", "Ni", "Ni", "Ge", "Ge", "Ge", "Ge", "Ge", "Ge", "Ge", "Ge", "Ge", "Ge", "Ni", "Ni", "Ni", "Ni", "Ni", "Ni", "Ni", "Ni", "Ni", "Ni", "Ge", "Ge", "Ge", "Ge", "Ge", "Ge", "Ge", "Ge", "Ge", "Ge", "Ni", "Ni", "Ni", "Ni", "Ni", "Ni", "Ni", "Ni", "Ni", "Ni"], "cartesian_positions_angstrom": [[-0.729, 10.714, -16.177], [1.669, 5.939, -16.134], [-1.48, 4.217, -16.03], [-3.973, 9.122, -16.06], [-7.138, 7.567, -15.976], [-3.461, 11.747, -14.998], [-4.197, 5.351, -14.932], [2.526, 8.703, -14.917], [-6.372, 10.246, -14.858], [-0.858, 6.974, -14.857], [0.215, 9.241, -14.646], [-3.175, 7.504, -14.65], [-2.485, 13.935, -14.449], [-5.695, 12.538, -14.42], [-0.798, 2.872, -14.112], [-1.352, 11.496, -14.018], [1.337, 6.881, -13.988], [-2.058, 5.134, -13.934], [-4.23, 9.784, -13.691], [-7.394, 8.438, -13.699], [-1.915, 9.173, -13.596], [0.909, 11.074, -13.378], [0.273, 4.803, -13.268], [-4.497, 14.364, -13.301], [-5.084, 7.513, -13.268], [-3.76, 12.115, -12.694], [-0.168, 8.069, -12.507], [0.051, 1.852, -11.703], [-4.112, 6.0, -11.434], [-4.024, 10.209, -11.365], [0.123, 9.982, -11.226], [0.017, 6.15, -11.217], [-4.026, 13.748, -11.024], [-6.12, 10.064, -10.096], [-1.752, 1.894, -10.017], [-2.163, 6.095, -9.962], [-2.033, 10.096, -9.928], [-5.883, 6.047, -9.821], [1.949, 5.941, -9.711], [-1.989, 3.993, -8.628], [-1.998, 8.068, -8.53], [-6.012, 8.099, -8.539], [1.936, 3.9, -8.45], [2.052, 8.019, -8.465], [-1.993, 12.034, -8.456], [-3.947, 3.989, -7.108], [-4.013, 8.036, -7.101], [0.004, 8.036, -7.087], [-4.027, 12.002, -7.072], [-0.078, 4.012, -7.074], [-7.966, 8.016, -7.054], [-0.011, 2.01, -5.66], [-0.006, 6.023, -5.685], [0.007, 10.026, -5.672], [-3.998, 6.012, -5.705], [-4.006, 10.01, -5.661], [-4.005, 14.015, -5.675], [-6.011, 6.011, -4.25], [-6.011, 10.018, -4.25], [2.004, 6.011, -4.25], [-2.004, 2.004, -4.25], [-2.004, 6.011, -4.25], [-2.004, 10.018, -4.25], [-6.011, 8.014, -2.834], [-6.011, 12.022, -2.834], [2.004, 8.014, -2.834], [-2.004, 4.007, -2.834], [-2.004, 8.014, -2.834], [-2.004, 12.022, -2.834], [-4.007, 4.007, -1.417], [-4.007, 8.014, -1.417], [-4.007, 12.022, -1.417], [-8.014, 8.014, -1.417], [0.0, 4.007, -1.417], [0.0, 8.014, -1.417], [-4.007, 6.011, 0.0], [-4.007, 10.018, 0.0], [-4.007, 14.025, 0.0], [0.0, 2.004, 0.0], [0.0, 6.011, 0.0], [0.0, 10.018, 0.0], [-2.004, 2.004, 1.417], [-2.004, 6.011, 1.417], [-2.004, 10.018, 1.417], [-6.011, 6.011, 1.417], [-6.011, 10.018, 1.417], [2.004, 6.011, 1.417], [-2.004, 4.007, 2.834], [-2.004, 8.014, 2.834], [-2.004, 12.022, 2.834], [-6.011, 8.014, 2.834], [-6.011, 12.022, 2.834], [2.004, 8.014, 2.834], [-8.014, 8.014, 4.25], [0.0, 4.007, 4.25], [0.0, 8.014, 4.25], [-4.007, 4.007, 4.25], [-4.007, 8.014, 4.25], [-4.007, 12.022, 4.25], [0.005, 2.002, 5.678], [0.037, 6.007, 5.654], [0.032, 10.02, 5.661], [-4.035, 6.012, 5.638], [-4.037, 10.02, 5.669], [-4.041, 14.026, 5.651], [-2.002, 6.0, 6.983], [-2.001, 10.023, 7.018], [-6.049, 6.135, 7.061], [2.019, 9.91, 7.138], [2.009, 6.112, 7.153], [-6.024, 9.897, 7.153], [-1.971, 7.99, 8.391], [-1.986, 12.066, 8.406], [-2.013, 4.04, 8.461], [-6.026, 12.012, 8.519], [2.175, 8.02, 8.626], [-6.145, 7.966, 8.603], [-4.017, 7.84, 9.679], [0.08, 8.046, 9.734], [-3.947, 11.991, 9.803], [-0.032, 4.217, 9.877], [-4.005, 4.094, 9.869], [-0.532, 10.067, 11.033], [-4.13, 9.833, 11.146], [0.034, 6.202, 11.387], [-0.424, 2.302, 11.477], [-3.826, 6.025, 11.38], [-4.011, 13.736, 11.506], [-6.27, 9.606, 12.196], [-1.882, 5.922, 12.712], [2.138, 5.606, 13.191], [-1.027, 3.824, 13.333], [-3.408, 8.894, 13.345], [-0.16, 10.196, 13.346], [-6.679, 7.141, 13.328], [-4.268, 6.554, 13.669], [-3.536, 13.018, 13.888], [-1.219, 8.121, 13.949], [2.095, 9.71, 13.96], [1.295, 3.406, 13.935], [-3.124, 4.019, 14.448], [0.012, 5.637, 14.492], [-5.525, 8.951, 14.467], [3.213, 7.292, 14.53], [-2.203, 10.541, 14.54], [-1.398, 12.784, 14.862], [0.93, 7.873, 14.916], [-4.542, 11.125, 14.864], [0.189, 1.51, 14.997], [-2.291, 6.269, 15.042], [-4.761, 7.372, 15.998], [-3.971, 13.803, 16.072], [-2.353, 2.569, 16.123], [-1.55, 9.009, 16.146], [0.81, 4.187, 16.144], [-7.069, 8.024, 16.622], [-1.53, 4.804, 16.68], [-3.877, 9.666, 16.613], [1.674, 6.427, 16.635], [-0.672, 11.292, 16.605], [-0.282, 2.412, 17.31], [-2.711, 7.231, 17.255], [-5.078, 12.031, 17.228], [0.529, 8.82, 17.264], [-1.867, 13.65, 17.232], [-5.951, 9.778, 17.822], [-0.372, 6.55, 17.84], [-2.741, 11.399, 17.804], [2.855, 8.156, 17.808], [-3.584, 4.967, 17.867], [-6.634, 7.138, 18.868], [-1.05, 3.92, 18.926], [-3.46, 8.754, 18.874], [2.171, 5.516, 18.88], [-0.238, 10.342, 18.878], [-4.313, 6.5, 19.44], [1.286, 3.266, 19.444], [-1.128, 8.071, 19.429], [-3.509, 12.893, 19.427], [2.092, 9.661, 19.44], [-5.527, 8.883, 20.106], [0.097, 5.668, 20.116], [-2.318, 10.484, 20.082], [3.309, 7.268, 20.081], [-3.124, 4.06, 20.122], [0.16, 1.517, 20.639], [-2.241, 6.326, 20.653], [-4.647, 11.154, 20.629], [0.964, 7.923, 20.637], [-1.437, 12.752, 20.639], [-4.751, 7.372, 21.7], [0.848, 4.156, 21.722], [-1.562, 8.973, 21.698], [-3.952, 13.782, 21.702], [-2.362, 2.539, 21.715], [-7.081, 8.031, 22.249], [-1.495, 4.808, 22.261], [-3.893, 9.65, 22.238], [1.73, 6.421, 22.257], [-0.678, 11.231, 22.235], [-0.28, 2.407, 22.917], [-2.678, 7.216, 22.913], [-5.079, 12.037, 22.924], [0.515, 8.804, 22.921], [-1.876, 13.65, 22.904], [-5.965, 9.773, 23.464], [-0.354, 6.544, 23.473], [-2.745, 11.393, 23.457], [2.865, 8.172, 23.449], [-3.574, 4.959, 23.464], [-6.617, 7.146, 24.521], [-1.05, 3.914, 24.541], [-3.452, 8.739, 24.483], [2.169, 5.504, 24.538], [-0.255, 10.327, 24.502], [-4.327, 6.477, 25.09], [1.277, 3.224, 25.12], [-1.148, 8.068, 25.085], [-3.48, 12.914, 25.11], [2.136, 9.679, 25.105], [-5.472, 8.863, 25.757], [0.113, 5.625, 25.713], [-2.343, 10.485, 25.702], [3.331, 7.254, 25.68], [-3.162, 4.033, 25.702]]}}], "notes_on_the_results": {"notes": ["in cells 1, 2, 3 and 4 the two interfaces together are rich in the semiconductor's anions, as the search could choose among a face's endings and add atoms; a real contact with fewer to draw on could have another barrier", "the search could add or remove atoms at the chemical potentials given, as if from a reservoir, and the interface energy includes what that gained; had the two crystals been their only source, with pure elements left over, the same cells would give 1.80 J/m², or less if those elements reacted in turn", "the calculated gap is 0.2 to 0.4 eV narrower than the measured one"]}, "run_times": ["structure search with the learned potential PET-MAD, 6 runs (142 to 250 atoms): 710 to 1,455 s each on 16 vCPUs (AMD EPYC).", "r²SCAN relaxation in our DFT code, 3 runs (210 to 226 atoms): 567 to 874 s each on 60 vCPUs (Intel Xeon).", "r²SCAN single point in our DFT code (210 atoms): 1,824 s on 60 vCPUs (Intel Xeon).", "r²SCAN single point in our DFT code, 2 runs (225 to 226 atoms): 682 to 1,063 s each on 60 vCPUs (AMD EPYC, Intel Xeon).", "r²SCAN relaxation in our DFT code (142 atoms): 265 s on 16 vCPUs (AMD EPYC).", "r²SCAN single point in our DFT code (142 atoms): 506 s on 16 vCPUs (Intel Xeon)."]}